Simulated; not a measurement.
{"formula": "Ba2Cu2Al", "space_group": "R-3m", "property": "magnetic ground state among collinear orders", "method": {"name": "r²SCAN+rVV10", "program": "dft", "known_error": "On metals with no moment on V to Ni or in an f shell in our tests, it told rightly whether a magnet has a net moment or is an antiferromagnet in 4 of 7, gave moments to 7 of 18 that have no magnetic order, and made weak magnets' moments several times too large. Its competing phases and elements may have used any of our builds. Put on one zero, their energies agreed within 0.13 meV per atom in nine of ten, but about one magnetic run in fifty ended in another state."}, "caution": "Some of these results are doubtful; see the notes after them.", "values": {"magnetic_order": "ferromagnetic", "kind_of_order_is_decided_in_this_method": false, "net_moment_μB_per_formula_unit": 0.35, "magnetisation_T": 0.026, "spin_polarisation_at_fermi_level_percent": -4, "list_of_orders": [{"order": "parallel spins", "energy_meV_per_magnetic_atom": 0}, {"order": "no moments", "energy_meV_per_magnetic_atom": 10.5}]}, "structure": {"cell": {"a": 4.308, "c": 28.463}, "sites": [["Ba", "6c", 0, 0, 0.4284], ["Cu", "6c", 0, 0, 0.3205], ["Al", "3a", 0, 0, 0]], "relaxed_in": "r²SCAN+rVV10", "starting_structure": "a calculated one from the Alexandria database"}, "ground_state": {"method": "r²SCAN+rVV10", "program": "dft", "energy_above_hull_meV_per_atom": 2}, "notes_on_the_results": {"notes": ["By their coarse meshes of k-points, the list's energies can be several meV off.", "The polarisation is averaged over about 0.1 eV, and is negative since it favours the minority spin.", "In a separate calculation of its elastic constants at 0 K, a strain lowered the structure's energy, so it came out mechanically unstable. These values are for it undistorted.", "The magnetic order is undecided, since no order with opposed spins was tried. The values are for parallel spins. The moment lies between the atoms. DFT often gives a metal weak moments that the real one lacks, so this one's may not be real.", "This is the lowest state found from two collinear starts. The list's distances and energies, per Cu, are from rougher runs with fewer k-points, on the structure relaxed from parallel spins. With the two compared states relaxed and with the full k-points, the best other state lies 10.5 meV per Cu higher. Most of the moment lies outside the spheres of the atoms that count as magnetic, so these energies aren't couplings between those atoms' spins."]}}